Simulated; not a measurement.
{"formula": "CrPaSb2O8", "space_group": "Cmmm", "property": "Mössbauer parameters", "of": {"nucleus": "121Sb"}, "method": {"name": "r²SCAN", "program": "dft", "known_error": "In our tests its isomer shifts missed 16 measured ones by 0.5 mm/s on average, and its quadrupole couplings missed 83 measured ones of various elements, three of them Sb's, by 10% in the median."}, "notes": ["The parameters are for atoms at rest. Velocities are for the γ ray of 37.13 keV. They are calculated without the U, on the structure and in the magnetic order that r²SCAN+U gave. The coupling is eQVzz, for the ground level's tabulated quadrupole moment Q of −543 mb (Stone, IAEA, INDC(NDS)-0833, 2021).", "The hyperfine field rests on the calculated magnetic order, leaves out its orbital and dipolar parts, and isn't given as a value. At Sb in Pd₂MnSb it was 15% too large (Phys. Rev. C 13, OSTI 7362589).", "The isomer shift is against InSb, from the density at the nucleus by a straight line that is fitted to the measured shifts of 16 sites. In our tests that line put InSb itself at +0.47 mm/s, and not at zero. How well it ranks similar crystals hasn't been tested.", "Spin–orbit coupling is left out, which can move the gradients at and beside Pa and Sb. In our tests it moved some heavy elements' by next to nothing, and Bi's in Bi₂Se₃ by over half.", "The gradients are those of the magnetic state, whose order, uneven filling of the orbitals or slight distortion can give a site a gradient or an asymmetry that the structure's symmetry forbids.", "The remaining notes are on the crystal's structure and ground state.", "Few compounds of Pa have been made, so a missing competing phase is likelier than usual.", "r²SCAN+U can choose the wrong magnetic order, or give one to a crystal that really has none."], "caution": "The crystal's structure or ground state is in some doubt; see the notes after the results.", "values": {"sites": {"Sb": {"isomer_shift_mm_per_s": -2.4, "quadrupole_coupling_mm_per_s": 2.11, "Vzz_1e21_V_per_m2": -4.82, "asymmetry": 0.78, "Vzz_axis": "along c", "contact_hyperfine_field_T": null}}}, "structure": {"cell": {"a": 6.846, "b": 6.901, "c": 6.64}, "sites": [["Cr", "2a", 0, 0, 0], ["Pa", "2d", 0, 0, 0.5], ["Sb", "4l", 0, 0.5, 0.2336], ["O", "4i", 0, 0.2985, 0], ["O", "4j", 0, 0.3207, 0.5], ["O", "8o", 0.1899, 0, 0.2377]], "relaxed_in": "r²SCAN+U (U = 1 eV on Cr)", "starting_structure": "a calculated one from the Alexandria database"}, "ground_state": {"method": "r²SCAN+U", "program": "dft", "energy_above_hull_meV_per_atom": 205, "magnetic_order": "antiferromagnetic"}, "notes_on_the_results": {"notes": ["At Sb the calculation gives a contact hyperfine field of size 32.3 T.", "By Löwdin's projections, Sb's valence shell holds 1.44 s and 1.68 p electrons, of which the p orbital along the axis of Vzz holds 0.57 electrons, and the two across it 0.55 each on average. These counts move charge from anions to cations, so they compare only between sites with like neighbours, and to about 0.03 electron. In our tests an imbalance of under 0.2 electron followed the gradient poorly. In a few test crystals an s electron was worth about −19 mm/s of shift, and a p electron +1.", "The remaining notes are on the crystal's structure and ground state.", "The electrons with a U may settle in several states, and this is the lowest that a search found in this cell.", "The crystal comes out as a metal with its U, which suits insulators: a U favours moments, and an order of charges or orbitals that would open a gap can be missed."]}, "run_times": {"this_property": ["r²SCAN single point (24 atoms, 36 k-points, spin-polarised): 86 s on 4 vCPUs (Intel Xeon).", "r²SCAN single point, 2 runs (24 atoms, 300 k-points, spin-polarised): 88 to 99 s each on 16 vCPUs (Intel Xeon).", "r²SCAN single point with electric field gradients, 2 runs (24 atoms, spin-polarised): 77 s (300 k-points) and 1.7 min (588 k-points) on 16 vCPUs (Intel Xeon).", "Together these used 1.7 vCPU-hours."]}}